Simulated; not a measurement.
{"title": "The residual resistivity of Ir (fcc) with Sn on sites of Ir, 12.0 for each 100 of all its sites", "composition, at.%": {"Ir": 88.0, "Sn": 12.0}, "the perfect crystal": "Ir (fcc), Fm-3m (225)", "series": ["The residual resistivity of Ir (fcc) with Sn on sites of Ir", "The residual resistivity of Ir (fcc) with defects, about 12 for each 100 of all the crystal's sites", "The residual resistivity of metals with Sn on sites of the host, about 12 for each 100 of all the crystal's sites"], "method": "The Kubo–Greenwood formula, summed by our own script on the levels and velocities of plane-wave PAW DFT in VASP 6.6.1, in r²SCAN, PBEsol and LDA, all on structures that PBEsol relaxed at 400 eV on 2×2×2 k-points. Each method has one self-consistent run on each cell, on 8 other inequivalent k-points, at 400 eV, with a Gaussian smearing of 0.1 eV and the PBE PAW datasets Sn and Ir. The runs have no spin, and no moments were tried. A periodic cell conducts perfectly by itself, so each one's conductivity, as a mean over directions, was summed with an added scattering rate η of 0.1 to 0.5 eV (a Lorentzian's half width), and fitted to 1/(ρ + aη) + cη. The result is the cells' mean ρ, and the extrapolation is our own. The atoms are at rest, so it leaves out phonons, as well as grain boundaries, surfaces, spin–orbit coupling and localisation beyond the cell.", "structures found by": "Three supercells of different shapes each had 208 Ir sites. In each, 25 random Ir atoms were replaced by Sn. Each cell was shaken and relaxed on the learned potential PET-MAD, and PBEsol then relaxed its atoms and its cell. The disorder is frozen in, and wasn't annealed. We didn't calculate whether the crystal would hold so much, or would hold it in this form, so a real film may instead have other defects, clusters or a second phase.", "our tests": "We compared about 680 of our results with about 3 defects for each 100 sites, in PBEsol, with the dilute limit by another method and program, which they needn't match exactly. In hosts with ample carriers, about 530 defects with no spin gave a median of 0.99 times that limit, with four fifths between 0.78 and 1.22 times, and all between 0.3 and 2.5. Another 70 weak scatterers, whose limit is under 5 µΩ·cm, gave 0.8 to 2.3 times, and 34 that were run with spin 0.2 to 1.9. In semimetals and other hosts with few carriers, 46 gave 0.1 to 3.3 times. That leaves out the cases that we call unresolved and ten whose guests lay in another place, and no larger amount was compared. The functionals share these errors, so their spread is no bound on them.", "lab check": "This method narrowly passed its lab check on crystals. r²SCAN (or PBEsol, for three with moments) was off by a factor of 1.32 on average, where our limit for passing is 1.35, against the measured residual resistivities of 21 crystals with 2 to 26% of vacancies or solutes. It gave 0.6 to 1.3 times the measured value, but 3.5 times for one nitride whose perfect crystal is unstable. It put in the right order all ten pairs that differ only in amount, and whose measured values differ by over 20%. None had interstitials or exchanged atoms, and none was of NiAl, TiN, Ru, Mo, Rh or Ir.", "results": {"r²SCAN": {"the residual resistivity, in µΩ·cm": 59.3, "the same from each cell alone, µΩ·cm": [62.4, 58.7, 56.9], "the same from η of 0.2 to 0.6 eV, µΩ·cm": 59.9, "the same for the perfect crystal, which should give zero, µΩ·cm": 0.1, "states at the Fermi level, per eV and atom": 0.83, "the perfect crystal's states there": 0.81}, "PBEsol": {"the residual resistivity, in µΩ·cm": 57.3, "the same from each cell alone, µΩ·cm": [59.5, 57.3, 55.0], "the same from η of 0.2 to 0.6 eV, µΩ·cm": 57.8, "the same for the perfect crystal, which should give zero, µΩ·cm": 0.1, "states at the Fermi level, per eV and atom": 0.89, "the perfect crystal's states there": 0.84}, "LDA": {"the residual resistivity, in µΩ·cm": 56.5, "the same from each cell alone, µΩ·cm": [58.7, 56.3, 54.4], "the same from η of 0.2 to 0.6 eV, µΩ·cm": 57.0, "the same for the perfect crystal, which should give zero, µΩ·cm": 0.1, "states at the Fermi level, per eV and atom": 0.89, "the perfect crystal's states there": 0.84}}, "the methods' range, as % of their mean": 5, "the resistivity over the number of defects for each 100 of all the sites, µΩ·cm": {"r²SCAN": 4.9, "PBEsol": 4.8, "LDA": 4.7}, "each element's rough share of the states at the Fermi level within the atoms' spheres, in r²SCAN, %": {"Ir": 98, "Sn": 2}, "the relaxed cells, in PBEsol": {"density, g/cm³": 20.7, "the perfect crystal's density, g/cm³": 22.6, "swelling over the perfect crystal with as many sites, % by volume (unsure by 0.5 points or more)": 4.4, "the largest principal strain of any cell against the perfect crystal, at equal volumes, % (unsure by up to 2 points)": 0.2, "rms move of the atoms from their sites, Å": 0.08, "shortest and typical distance from an atom of the first element to the nearest of the second, Å": {"Sn–Sn": [2.82, 2.98], "Sn–Ir": [2.64, 2.7], "Ir–Ir": [2.62, 2.67]}}, "the first cell": {"vectors, Å": [[3.903, -9.746, 9.726], [3.883, -7.786, -11.652], [13.601, 5.832, 0.009]], "atoms, Å": [["Sn", 15.56, -13.73, -2.0], ["Sn", 19.44, -9.78, -1.91], ["Sn", 15.56, -11.54, 0.02], ["Sn", 7.85, -5.92, -9.68], ["Sn", 5.81, -9.76, -7.97], ["Sn", 11.65, -3.97, -7.7], ["Sn", 5.85, -11.73, -5.76], ["Sn", 15.53, -5.84, -1.91], ["Sn", 9.66, -13.55, 0.03], ["Sn", 5.82, -7.88, -5.84], ["Sn", 7.79, -9.73, -1.94], ["Sn", 13.64, -9.77, 3.89], ["Sn", 5.83, -5.84, -3.88], ["Sn", 9.78, -4.05, -1.99], ["Sn", 17.49, -3.88, 5.83], ["Sn", 19.43, -7.81, 3.9], ["Sn", 5.74, -3.93, -1.81], ["Sn", 7.66, -1.84, -2.02], ["Sn", 9.81, 0.14, -2.02], ["Sn", 3.88, -7.78, 0.02], ["Sn", 9.8, -1.95, 0.2], ["Sn", 9.62, -7.89, 5.84], ["Sn", 11.66, -5.84, 5.86], ["Sn", 13.73, -3.81, 5.86], ["Sn", 11.61, 3.91, 0.0], ["Ir", 17.42, -3.91, -9.75], ["Ir", 17.44, -5.89, -7.76], ["Ir", 17.44, -7.81, -5.79], ["Ir", 15.51, -11.6, -3.86], ["Ir", 17.46, -9.69, -3.86], ["Ir", 19.44, -7.81, -3.85], ["Ir", 17.4, -11.68, -1.95], ["Ir", 11.65, -5.92, -9.69], ["Ir", 13.6, -3.9, -9.62], ["Ir", 15.5, -1.98, -9.65], ["Ir", 9.72, -9.74, -7.74], ["Ir", 11.67, -7.8, -7.76], ["Ir", 13.63, -5.88, -7.73], ["Ir", 15.54, -3.92, -7.73], ["Ir", 9.73, -11.7, -5.81], ["Ir", 11.68, -9.72, -5.85], ["Ir", 13.59, -7.79, -5.81], ["Ir", 15.54, -5.89, -5.81], ["Ir", 17.4, -3.92, -5.84], ["Ir", 9.75, -13.62, -3.85], ["Ir", 11.67, -11.65, -3.91], ["Ir", 13.59, -9.74, -3.88], ["Ir", 15.52, -7.81, -3.92], ["Ir", 17.48, -5.86, -3.87], ["Ir", 9.68, -15.55, -1.96], ["Ir", 11.67, -13.65, -1.95], ["Ir", 13.53, -11.64, -1.95], ["Ir", 15.54, -9.65, -1.97], ["Ir", 17.47, -7.78, -1.92], ["Ir", 17.54, -9.68, 0.04], ["Ir", 19.47, -7.74, 0.05], ["Ir", 5.8, -7.74, -9.76], ["Ir", 9.69, -3.84, -9.74], ["Ir", 7.81, -7.86, -7.7], ["Ir", 9.76, -5.89, -7.72], ["Ir", 13.66, -1.93, -7.72], ["Ir", 15.52, 0.0, -7.8], ["Ir", 7.89, -9.8, -5.8], ["Ir", 9.75, -7.82, -5.82], ["Ir", 11.68, -5.92, -5.76], ["Ir", 13.67, -3.93, -5.79], ["Ir", 15.55, -1.92, -5.8], ["Ir", 7.85, -11.71, -3.88], ["Ir", 9.79, -9.73, -3.91], ["Ir", 11.68, -7.81, -3.84], ["Ir", 13.58, -5.85, -3.9], ["Ir", 15.54, -3.89, -3.87], ["Ir", 7.78, -13.56, -1.95], ["Ir", 9.8, -11.66, -1.98], ["Ir", 11.63, -9.72, -1.94], ["Ir", 13.6, -7.84, -1.93], ["Ir", 17.52, -3.9, -1.96], ["Ir", 7.79, -15.63, 0.04], ["Ir", 11.72, -11.65, 0.0], ["Ir", 13.57, -9.69, 0.04], ["Ir", 15.53, -7.84, 0.03], ["Ir", 17.51, -5.85, 0.05], ["Ir", 13.55, -11.7, 1.96], ["Ir", 15.58, -9.7, 2.01], ["Ir", 17.48, -7.79, 1.91], ["Ir", 3.82, -7.78, -7.79], ["Ir", 5.83, -5.85, -7.75], ["Ir", 7.8, -3.89, -7.72], ["Ir", 7.82, -5.83, -5.87], ["Ir", 9.73, -3.89, -5.78], ["Ir", 11.71, -1.97, -5.79], ["Ir", 13.59, -0.04, -5.84], ["Ir", 5.8, -9.75, -3.84], ["Ir", 7.85, -7.79, -3.93], ["Ir", 9.72, -5.9, -3.93], ["Ir", 11.71, -3.91, -3.93], ["Ir", 13.61, -1.97, -3.89], ["Ir", 15.54, -0.04, -3.84], ["Ir", 5.79, -11.72, -1.93], ["Ir", 9.78, -7.77, -1.91], ["Ir", 11.74, -5.89, -1.93], ["Ir", 13.57, -3.9, -1.93], ["Ir", 15.48, -2.01, -1.93], ["Ir", 7.73, -11.66, 0.03], ["Ir", 9.73, -9.76, 0.04], ["Ir", 11.66, -7.78, 0.02], ["Ir", 13.58, -5.87, 0.04], ["Ir", 15.5, -3.89, 0.07], ["Ir", 7.75, -13.65, 1.97], ["Ir", 9.73, -11.65, 1.96], ["Ir", 11.64, -9.74, 1.91], ["Ir", 13.62, -7.77, 1.92], ["Ir", 15.57, -5.86, 1.93], ["Ir", 17.49, -3.93, 1.99], ["Ir", 15.62, -7.76, 3.91], ["Ir", 17.48, -5.85, 3.89], ["Ir", 3.87, -5.86, -5.83], ["Ir", 5.8, -3.87, -5.9], ["Ir", 7.72, -1.98, -5.82], ["Ir", 3.83, -7.82, -3.84], ["Ir", 7.72, -3.89, -3.93], ["Ir", 9.71, -2.02, -3.84], ["Ir", 11.79, -0.02, -3.88], ["Ir", 13.63, 1.95, -3.86], ["Ir", 5.83, -7.8, -1.91], ["Ir", 7.79, -5.94, -1.9], ["Ir", 11.66, -1.94, -1.88], ["Ir", 13.63, -0.01, -1.91], ["Ir", 5.79, -9.75, 0.07], ["Ir", 7.77, -7.77, 0.05], ["Ir", 9.74, -5.9, 0.07], ["Ir", 11.75, -3.94, 0.06], ["Ir", 13.6, -1.97, 0.01], ["Ir", 15.5, -0.03, 0.0], ["Ir", 5.85, -11.63, 1.95], ["Ir", 7.8, -9.74, 1.93], ["Ir", 9.72, -7.81, 1.97], ["Ir", 11.64, -5.84, 1.98], ["Ir", 13.6, -3.92, 1.97], ["Ir", 15.52, -1.94, 1.99], ["Ir", 7.77, -11.66, 3.88], ["Ir", 9.72, -9.74, 3.83], ["Ir", 11.65, -7.77, 3.81], ["Ir", 13.65, -5.84, 3.84], ["Ir", 15.55, -3.89, 3.8], ["Ir", 13.65, -7.75, 5.78], ["Ir", 15.59, -5.93, 5.83], ["Ir", 3.85, -3.87, -3.88], ["Ir", 5.77, -1.91, -3.97], ["Ir", 7.77, 0.01, -4.02], ["Ir", 3.81, -5.84, -1.95], ["Ir", 11.74, 1.96, -1.96], ["Ir", 13.65, 3.87, -1.92], ["Ir", 5.88, -5.89, 0.07], ["Ir", 7.83, -3.89, 0.03], ["Ir", 11.76, 0.01, 0.07], ["Ir", 13.65, 1.92, 0.03], ["Ir", 5.86, -7.81, 1.99], ["Ir", 7.78, -5.85, 1.96], ["Ir", 9.73, -3.93, 2.0], ["Ir", 11.75, -1.95, 2.02], ["Ir", 13.63, 0.0, 1.97], ["Ir", 5.86, -9.75, 3.85], ["Ir", 7.75, -7.79, 3.87], ["Ir", 9.72, -5.86, 3.89], ["Ir", 11.66, -3.89, 3.87], ["Ir", 13.62, -1.92, 3.92], ["Ir", 15.56, -0.02, 3.88], ["Ir", 5.85, -11.68, 5.88], ["Ir", 7.72, -9.79, 5.84], ["Ir", 15.59, -1.81, 5.84], ["Ir", 11.62, -7.88, 7.76], ["Ir", 13.66, -5.89, 7.74], ["Ir", 15.61, -3.88, 7.78], ["Ir", 1.95, -3.92, -1.94], ["Ir", 3.85, -1.94, -1.94], ["Ir", 5.72, -0.01, -1.9], ["Ir", 3.81, -3.93, 0.07], ["Ir", 5.82, -1.96, 0.06], ["Ir", 7.79, -0.03, 0.02], ["Ir", 9.75, 1.86, 0.08], ["Ir", 3.89, -5.81, 1.98], ["Ir", 5.84, -3.91, 1.94], ["Ir", 7.74, -1.98, 2.01], ["Ir", 9.73, 0.03, 2.01], ["Ir", 11.67, 1.9, 1.99], ["Ir", 3.91, -7.74, 3.86], ["Ir", 5.87, -5.86, 3.88], ["Ir", 7.78, -3.92, 3.87], ["Ir", 9.71, -1.96, 3.89], ["Ir", 11.67, -0.06, 3.91], ["Ir", 5.9, -7.78, 5.83], ["Ir", 7.75, -5.78, 5.82], ["Ir", 9.68, -3.87, 5.83], ["Ir", 11.6, -1.94, 5.81], ["Ir", 5.85, -9.73, 7.81], ["Ir", 7.72, -7.78, 7.83], ["Ir", 9.64, -5.82, 7.77], ["Ir", 1.95, -1.96, 0.01], ["Ir", 3.88, -0.06, -0.01], ["Ir", 5.81, 1.91, -0.04], ["Ir", 1.94, -3.96, 1.93], ["Ir", 3.94, -1.96, 1.92], ["Ir", 5.88, -0.06, 1.96], ["Ir", 3.96, -3.92, 3.88], ["Ir", 3.98, -5.87, 5.82], ["Ir", 3.95, -7.75, 7.77], ["Ir", 0.09, -0.01, -0.02]]}, "run_times": ["relaxations with the learned potential PET-MAD, and not DFT, 4 runs (208 atoms): 16 to 32 s each on 4 vCPUs (AMD EPYC, Intel Xeon).", "PBEsol relaxation, in VASP, 4 runs (208 atoms): 1,807 to 3,740 s each on 32 vCPUs (AMD EPYC, Intel Xeon).", "r²SCAN single point with optical matrix elements, in VASP, 6 runs (208 atoms): 3,081 to 11,606 s each on 32 vCPUs (AMD EPYC, Intel Xeon).", "PBEsol single point with optical matrix elements, in VASP, 6 runs (208 atoms): 2,370 to 6,480 s each on 32 vCPUs (AMD EPYC, Intel Xeon).", "LDA single point with optical matrix elements, in VASP, 6 runs (208 atoms): 1,721 to 5,337 s each on 32 vCPUs (AMD EPYC, Intel Xeon)."]}